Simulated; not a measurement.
{"formula": "V2Cr2Al", "space_group": "C2/m", "property": "magnetic ground state among collinear orders", "method": {"name": "r²SCAN", "program": "dft", "known_error": "On metals of V to Ni other than oxides and halides in our tests, it told rightly whether a magnet has a net moment or is an antiferromagnet in 82 of 96, made strong magnets' net moments 14% too large on average, and gave moments to 13 of 22 that have no magnetic order. Its competing phases and elements may have used any of our builds. Put on one zero, their energies agreed within 0.13 meV per atom in nine of ten, but about one magnetic run in fifty ended in another state."}, "notes": ["The moments are spins alone, and a site's is that within a sphere whose radius is about 0.4 of its atom's shortest bond.", "r²SCAN puts the magnetic metals Cr, Fe and Co too low in energy beside many of their compounds, so one that has been made can seem unstable, most of all where that element is among its competing phases.", "Plain r²SCAN's moments in the antiferromagnetic metals that we tested were about right where the measured ones are large, but 1 to 2 μB too high where those are about 2 μB or less. Plain r²SCAN also gives moments, small or large, to many metals that have no magnetic order.", "r²SCAN's large moments on V made several metals' volumes over 5% too large in our tests."], "caution": "Some of these results are doubtful; see the notes after them.", "values": {"magnetic_order": "antiferromagnetic", "kind_of_order_is_decided_in_this_method": true, "net_moment_μB_per_formula_unit": 0.0, "site_moments_μB": {"V": [1.6, -1.6], "Cr": [2.29, -2.29]}, "list_of_orders": [{"order": "the ground state's order (spins opposed in all of the Cr–V pairs at 2.57 Å and none of the V–V pairs at 2.66 Å)", "energy_meV_per_magnetic_atom": -174}, {"order": "spins opposed in all of the Cr–V pairs at 2.57 Å and all of the V–V pairs at 2.66 Å", "energy_meV_per_magnetic_atom": -166}, {"order": "spins opposed in 2/3 of the Cr–V pairs at 2.57 Å and all of the V–V pairs at 2.66 Å (1.1 μB on V and 1.7 μB on Cr)", "energy_meV_per_magnetic_atom": -18.4}, {"order": "no moments", "energy_meV_per_magnetic_atom": 0}]}, "structure": {"cell": {"a": 12.575, "b": 4.226, "c": 2.604, "beta": 95.08}, "sites": [["V", "4i", 0.3952, 0, 0.5419], ["Cr", "4i", 0.2032, 0, 0.8054], ["Al", "2a", 0, 0, 0]], "relaxed_in": "r²SCAN", "starting_structure": "a calculated one from the Alexandria database"}, "ground_state": {"method": "r²SCAN", "program": "dft", "energy_above_hull_meV_per_atom": 111}, "notes_on_the_results": {"notes": ["By their coarse meshes of k-points, the list's energies can be several meV off.", "Another structure of this formula, one from Alexandria in space group R-3m, lies 30 meV per atom below the crystal.", "Spins are opposed in all of the Cr–V pairs at 2.57 Å and in all of the Cr–Cr pairs at 2.58 Å.", "This is the lowest state found from 27 collinear starts. The list's distances and energies, per V or Cr atom, are from rougher runs with fewer k-points, on one structure close to the final one. With the two compared states relaxed and with the full k-points, this state lies 94 meV per V or Cr atom below the state without moments."]}}